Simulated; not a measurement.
{"defect": "a vacancy of Si", "place": "7.5 Å into the Si from interface 1, the (001) interface of Ge under Si", "stack": "Ge on Si(001)", "series": ["the vacancy at site 180 in a stack of Si₀.₇₅Ge₀.₂₅ on Si(001), and in stacks of the same bonding, by the alloy's share of Ge"], "model": "The clean cell has 240 atoms and is 12.2 × 12.2 Å in the plane. It repeats 17 Å of Ge and 16 Å of Si, with no vacuum. The cell is a coherent (001) superlattice of 17 Å of Ge and 16 Å of Si, with Si's r²SCAN lattice constant in the plane (a = 5.444 Å). The Ge is compressed by 4.1%. It was built from the ideal lattices, and r²SCAN relaxed its atoms and its period.", "method": "Plane-wave PAW DFT in our DFT code, with waves that fade out about a cutoff of 510 eV and end at 561, the one k-point (¼, ¼, ¼) and 0.01 eV of Gaussian smearing. The meta-GGA r²SCAN and the screened hybrid HSE06 each relaxed all the atoms, at a fixed lattice. The learned potential PET-MAD, which knows no charge, relaxed 64 starts near this site and proposed 32 forms. Rough neutral single points, and then the relaxed states' orbitals, suggested which charges could be stable with the Fermi level between about -1.0 and 1.1 eV on HSE06's scale below. No charge past ±4 was tried, nor past ±2 in a cell that differs from the clean one only by an O atom or an added H. r²SCAN relaxed the likeliest forms, and some that were built by rule, with the charge +2, +1, 0, −1, −2, −3 or −4. In each charge that it held, it also relaxed any new form among the lowest two that another learned potential found from those forms and 32 or more distortions. That search had two rounds, whose starts and forms are counted together, repeats included. The second had more and other distortions, and handed up to twice as many forms to r²SCAN. HSE06 relaxed the lowest of them and further starts, with the charge 0, −1 or −2. Each charge's lowest state was then solved again, in every functional, with a free spin and a search for lower electronic states. A charge counts only if it stays at the defect. Its periodic images are removed by this study's own solution of Komsa and Pasquarello's model, with a Gaussian charge and a fitted dipole between layers of calculated permittivity, lined up at the far atoms. As a check, HSE06 relaxed each state again in a cell of twice the area, without that search. A layer's band edges are calculated apart, in the same functional on a k-mesh, and lined up by the potential at its inner atoms. They are the bulk material's, and lack a thin layer's confinement, though a monolayer's are those of the lone sheet. A crystal's have r²SCAN's shift from spin–orbit coupling, which nothing else has, and a glass's lie in the tails of its bands. No energy has vibrations or temperature.", "known_errors": "Against 10 measured levels of dangling bonds at Si and SiC under SiO₂, HSE06 was 0.58 eV off on average (28% of the gap). That failed our check, as it did no better between like cases than predicting no change. On Si its +1/0 levels were on average 0.31 eV too low (28%), and its 0/−1 levels 0.13 eV too high (12%). On SiC those of a C adatom over a second-layer C, which may not be the measured centre, were 2.01 eV too high (62%). Against 46 measured levels of main-group defects in bulk crystals, placed in the middle of such stacks' channels, HSE06 gave a value for 43, and was 0.13 eV off on average (7% of the gap). That missed our marks, but beat predicting no change between like cases. Against 24 measured levels of transition metals placed likewise, HSE06 was 0.18 eV off on average (13% of the gap). That passed our check. Against 7 measured valence offsets of heterojunctions, HSE06 was 0.12 eV off on average (23% of their size). That missed our marks, but beat predicting no change between like cases. HSE06's isotropic hyperfine couplings were a median of 22% from 9 measured ones. That missed our marks, but beat predicting no change between like cases. This stack's HSE06 barrier for holes from Ge into Si, as a mean over its interfaces, is 0.19 eV (24%) over the median of 2 laboratories' measurements. A 4×4 k-mesh moved r²SCAN's formation energies of seven defects by up to 0.03 eV (about 1%) in a stack on Si that is 12 Å wide, and a Si vacancy's by 0.18 eV (about 5%) in one of 11 Å. The search for forms had one round unless the method says two, and it can miss a lower one, above all in a glass. After one round, a harder search put some charge over 0.1 eV lower in r²SCAN in 18 of 70 random defects, by 0.55 eV on average (19% of those formation energies) and up to 1.3. After two, a third round did so in 8 of 50 others, by 0.47 eV on average (23% of those formation energies) and up to 1.0. A state with fewer than two unpaired electrons had our DFT code's light search for lower electronic states, and its standard one lowered none of 180 such states. In 139 defects, VASP's r²SCAN levels on the same structures differed by 0.02 eV on average (0.8% of the first layer's HSE06 gap).", "notes": ["In HSE06 the conduction band of Si reaches into the gap of Ge, to 0.16 eV, so a level or a Fermi level over that lies in that band.", "At a level outside the gap of Ge, one of the two charges would in time give its carrier to those bands. It stays at the defect here, since this thin cell's gap is wider or its own atoms hold it."], "conventions": "Edges, levels and orbitals count from each functional's own valence edge of Ge, where that layer comes nearest to the defect. A formation energy has the Fermi level there, and exchanges atoms with Si. A solid element has its r²SCAN structure, a dense k-mesh, and no spin unless it's Cr, Mn, Fe, Co or Ni. Atoms keep their numbers in the clean stack. The near atoms' places count from the defect's centre, with z across the layers. Each is at its periodic image nearest that, so a bond may cross the cell's edge. An IAO charge is an atom's charge in our DFT code's intrinsic atomic orbitals. A distortion includes any shift of whole layers against each other, which so small a cell can exaggerate.", "the_site_in_the_clean_stack_in_HSE06": {"atoms": [{"atom": "Si180", "bonds_angstrom": ["Si 2.355", "Si 2.355", "Si 2.355", "Si 2.355"], "bond_angles_degrees": [109.4, 109.4, 109.4, 109.4, 109.6, 109.6], "iao_charge": 0.0}], "distances_between_its_neighbours_angstrom": [3.84, 3.84, 3.84, 3.84, 3.85, 3.85]}, "band_edges_eV": {"HSE06": {"Ge": {"valence": 0.0, "conduction": 0.45}, "Si": {"valence": -0.96, "conduction": 0.16}}, "HISS": {"Ge": {"valence": 0.0, "conduction": 0.66}, "Si": {"valence": -1.03, "conduction": 0.38}}, "TASK": {"Ge": {"valence": 0.0, "conduction": 0.56}, "Si": {"valence": -0.94, "conduction": 0.07}}, "r²SCAN": {"Ge": {"valence": 0.0, "conduction": 0.18}, "Si": {"valence": -0.9, "conduction": -0.15}}, "G₀W₀ from HSE06, in the bulk crystal, on HSE06's scale, with no like correction to the defect's levels": {"known_error": "G₀W₀'s edges aren't shown to be better than the hybrids'.", "Ge": {"valence": -0.54, "conduction": 0.08}, "Si": {"valence": -1.51, "conduction": -0.11}}}, "lowest held charges as the Fermi level rises through the gap of Ge": {"HSE06": ["−2"], "HISS": ["−1", "−2"], "TASK": ["−2"], "r²SCAN": ["−2"]}, "charge_transition_levels": [{"charges": "0/−1", "eV": {"HSE06": -0.21, "HISS": -0.12, "TASK": -0.3, "r²SCAN": -0.36}, "against Ge": {"under the valence edge": ["HSE06", "HISS", "TASK", "r²SCAN"]}, "in_HSE06": {"both_charges_can_be_the_lowest": true, "mass_weighted_distortion_angstrom_root_u": 3.6, "from the edges of Ge, eV": {"over_valence": -0.21, "under_conduction": 0.66}, "from the edges of Si, eV": {"over_valence": 0.75, "under_conduction": 0.37}, "at the fixed atoms of charge 0": {"vertical_level_eV": 0.0, "relaxation_energy_eV": 0.22}, "at the fixed atoms of charge −1": {"vertical_level_eV": -0.37, "relaxation_energy_eV": 0.15}, "eV in a cell of twice the area": -0.2}}, {"charges": "−1/−2", "eV": {"HSE06": -0.1, "HISS": 0.17, "TASK": -0.27, "r²SCAN": -0.27}, "against Ge": {"under the valence edge": ["HSE06", "TASK", "r²SCAN"], "in the gap": ["HISS"]}, "in_HSE06": {"both_charges_can_be_the_lowest": true, "mass_weighted_distortion_angstrom_root_u": 9.8, "note": "The two charges differ in their bonds, so the distortion and any relaxation energy include that rebonding, which may have a barrier.", "from the edges of Ge, eV": {"over_valence": -0.1, "under_conduction": 0.55}, "from the edges of Si, eV": {"over_valence": 0.86, "under_conduction": 0.27}, "at the fixed atoms of charge −1": {"vertical_level_eV": 0.27, "relaxation_energy_eV": 0.38}, "at the fixed atoms of charge −2": {"vertical_level_eV": -0.28, "relaxation_energy_eV": 0.17}, "eV in a cell of twice the area": -0.09}}], "U = E(q+1) + E(q−1) − 2E(q), in eV, by q": {"−1": {"HSE06": 0.11, "HISS": 0.29, "TASK": 0.03, "r²SCAN": 0.09}}, "charge_states": [{"charge": "0", "formation_energy_eV": {"HSE06": 4.15, "HISS": 4.85, "r²SCAN": 3.97}, "in_HSE06": {"net_spin_moment_mu_B": 0, "atoms": [{"atom": "Si190", "bonds_angstrom": {"Si173": 2.356, "Si192": 2.358, "Si196": 2.501}, "bond_angles_degrees": [99.6, 100.5, 107.3], "iao_charge": -0.02, "iao_charge_in_the_clean_stack": 0.0}, {"atom": "Si185", "bonds_angstrom": {"Si175": 2.357, "Si195": 2.359, "Si200": 2.504}, "bond_angles_degrees": [99.4, 100.4, 107.3], "iao_charge": -0.01, "iao_charge_in_the_clean_stack": 0.0}, {"atom": "Si165", "bonds_angstrom": {"Si155": 2.356, "Si171": 2.358, "Si156": 2.493}, "bond_angles_degrees": [99.7, 99.7, 107.3], "iao_charge": -0.02, "iao_charge_in_the_clean_stack": 0.0}, {"atom": "Si170", "bonds_angstrom": {"Si152": 2.354, "Si172": 2.357, "Si160": 2.49}, "bond_angles_degrees": [99.8, 99.9, 107.2], "iao_charge": -0.03, "iao_charge_in_the_clean_stack": 0.0}], "distances_across_the_defect_angstrom": {"Si185–Si165": 2.94, "Si190–Si170": 2.96, "Si190–Si165": 3.5, "Si185–Si170": 3.5, "Si190–Si185": 3.51, "Si165–Si170": 3.54}, "largest_move_of_a_host_atom_angstrom": {"within 5 Å": 0.46, "beyond": 0.17}, "localised_orbitals": [{"eV": 0.02, "spin": "both", "filling": 0.0, "share_on_the_near_atoms": 0.62, "largest_shares": {"Si190": 0.11, "Si170": 0.11, "Si185": 0.08, "Si165": 0.08}}, {"eV": 0.06, "spin": "both", "filling": 0.0, "share_on_the_near_atoms": 0.61, "largest_shares": {"Si185": 0.11, "Si165": 0.11, "Si190": 0.08, "Si170": 0.08}}], "included_correction_for_periodic_images_eV": 0.0, "near_atoms_angstrom": {"Si185": [-1.73, -0.3, 1.04], "Si190": [1.73, 0.31, 1.04], "Si165": [-0.79, 1.58, -1.03], "Si170": [0.79, -1.58, -1.03], "Si200": [-1.16, -2.25, 2.5], "Si156": [1.09, 2.29, -2.5], "Si160": [-1.09, -2.29, -2.5], "Si196": [1.16, 2.25, 2.51], "Si155": [-2.45, 1.22, -2.66], "Si152": [2.45, -1.22, -2.66], "Si192": [2.45, -1.25, 2.66], "Si195": [-2.45, 1.25, 2.66], "Si175": [-3.65, -1.16, -0.02], "Si173": [3.65, 1.16, -0.02], "Si172": [1.28, -3.64, 0.02], "Si171": [-1.28, 3.64, 0.02], "Si150": [1.8, 0.6, -4.0]}}, "change of HSE06's formation energy in a cell of twice the area, eV": 0.01, "higher_forms_without_the_electronic_search": {"r²SCAN": [{"eV_higher": 0.04, "net_spin_moment_mu_B": 0}, {"eV_higher": 0.08, "net_spin_moment_mu_B": 0}, {"eV_higher": 0.26, "net_spin_moment_mu_B": 0, "new_bonds_angstrom": {"Si165–Si185": 2.64}, "broken_bonds_angstrom": {"Si155–Si165": 2.73, "Si156–Si165": 2.67, "Si165–Si171": 2.71}}]}}, {"charge": "−1", "formation_energy_eV": {"HSE06": 3.94, "HISS": 4.73, "r²SCAN": 3.6}, "in_HSE06": {"net_spin_moment_mu_B": 1, "atoms": [{"atom": "Si190", "bonds_angstrom": {"Si173": 2.347, "Si192": 2.351, "Si196": 2.401}, "bond_angles_degrees": [103.4, 104.3, 104.3], "iao_charge": -0.15, "iao_charge_in_the_clean_stack": 0.0}, {"atom": "Si185", "bonds_angstrom": {"Si175": 2.382, "Si195": 2.384, "Si200": 2.518}, "bond_angles_degrees": [97.2, 97.9, 105.7], "iao_charge": 0.04, "iao_charge_in_the_clean_stack": 0.0}, {"atom": "Si165", "bonds_angstrom": {"Si171": 2.376, "Si155": 2.377, "Si156": 2.509}, "bond_angles_degrees": [97.9, 98.0, 106.5], "iao_charge": 0.02, "iao_charge_in_the_clean_stack": 0.0}, {"atom": "Si170", "bonds_angstrom": {"Si172": 2.348, "Si152": 2.351, "Si160": 2.398}, "bond_angles_degrees": [102.4, 102.9, 103.7], "iao_charge": -0.17, "iao_charge_in_the_clean_stack": 0.0}], "distances_across_the_defect_angstrom": {"Si185–Si165": 2.75, "Si190–Si170": 3.36, "Si185–Si170": 3.4, "Si190–Si185": 3.44, "Si190–Si165": 3.45, "Si165–Si170": 3.47}, "largest_move_of_a_host_atom_angstrom": {"within 5 Å": 0.56, "beyond": 0.22}, "hirshfeld_spins": {"Si190": 0.25, "Si170": 0.2, "Si196": 0.06, "Si160": 0.05}, "hyperfine_couplings_MHz": [{"atom": "Si190", "isotope": "Si-29", "isotropic": -367.8, "principal_values": [-424.8, -341.1, -337.6]}, {"atom": "Si170", "isotope": "Si-29", "isotropic": -330.5, "principal_values": [-374.9, -310.1, -306.4]}, {"atom": "Si160", "isotope": "Si-29", "isotropic": -45.8, "principal_values": [-57.4, -41.0, -39.0]}, {"atom": "Si196", "isotope": "Si-29", "isotropic": -44.4, "principal_values": [-55.5, -39.8, -37.7]}], "localised_orbitals": [{"eV": -0.53, "spin": "down", "filling": 1.0, "share_on_the_near_atoms": 0.38, "largest_shares": {"Si170": 0.09, "Si190": 0.07, "Si165": 0.04, "Si185": 0.03}}, {"eV": -0.39, "spin": "up", "filling": 1.0, "share_on_the_near_atoms": 0.56, "largest_shares": {"Si170": 0.16, "Si190": 0.16, "Si160": 0.04, "Si196": 0.04}}, {"eV": 0.31, "spin": "down", "filling": 0.0, "share_on_the_near_atoms": 0.62, "largest_shares": {"Si190": 0.19, "Si170": 0.15, "Si196": 0.05, "Si160": 0.05}}, {"eV": 0.39, "spin": "up", "filling": 0.0, "share_on_the_near_atoms": 0.57, "largest_shares": {"Si185": 0.15, "Si165": 0.15, "Si200": 0.07, "Si156": 0.06}}, {"eV": 0.41, "spin": "down", "filling": 0.0, "share_on_the_near_atoms": 0.56, "largest_shares": {"Si185": 0.15, "Si165": 0.14, "Si200": 0.06, "Si156": 0.06}}], "included_correction_for_periodic_images_eV": 0.04, "near_atoms_angstrom": {"Si185": [-1.64, -0.26, 0.96], "Si165": [-0.79, 1.51, -0.97], "Si170": [0.62, -1.66, -1.15], "Si190": [1.7, 0.5, 1.19], "Si200": [-1.13, -2.21, 2.47], "Si156": [1.08, 2.24, -2.47], "Si160": [-1.13, -2.41, -2.61], "Si196": [1.23, 2.36, 2.62], "Si195": [-2.41, 1.26, 2.63], "Si152": [2.39, -1.27, -2.65], "Si155": [-2.45, 1.18, -2.64], "Si175": [-3.61, -1.16, -0.03], "Si192": [2.46, -1.18, 2.66], "Si173": [3.63, 1.17, 0.03], "Si171": [-1.25, 3.62, 0.03], "Si172": [1.25, -3.63, -0.04], "Si150": [1.79, 0.56, -3.99]}}, "change of HSE06's formation energy in a cell of twice the area, eV": 0.02, "higher_forms_without_the_electronic_search": {"r²SCAN": [{"eV_higher": 0.03, "net_spin_moment_mu_B": 1}, {"eV_higher": 0.08, "net_spin_moment_mu_B": 1, "broken_bonds_angstrom": {"Si155–Si165": 2.71, "Si156–Si165": 2.66, "Si165–Si171": 2.72}}]}}, {"charge": "−2", "formation_energy_eV": {"HSE06": 3.83, "HISS": 4.9, "r²SCAN": 3.33}, "in_HSE06": {"net_spin_moment_mu_B": 0, "atoms": [{"atom": "Si190", "bonds_angstrom": {"Si196": 2.624, "Si170": 2.626, "Si192": 2.635, "Si165": 2.638}, "bond_angles_degrees": [84.9, 85.0, 95.1, 95.1, 179.9, 179.9], "iao_charge": 0.12, "iao_charge_in_the_clean_stack": 0.0}, {"atom": "Si185", "bonds_angstrom": {"Si200": 2.356, "Si195": 2.356, "Si175": 2.424}, "bond_angles_degrees": [99.8, 100.6, 107.7], "iao_charge": -0.11, "iao_charge_in_the_clean_stack": 0.0}, {"atom": "Si165", "bonds_angstrom": {"Si171": 2.358, "Si156": 2.358, "Si155": 2.423, "Si190": 2.638}, "bond_angles_degrees": [99.7, 101.5, 106.5, 107.7, 108.0, 131.7], "iao_charge": -0.1, "iao_charge_in_the_clean_stack": 0.0}, {"atom": "Si170", "bonds_angstrom": {"Si172": 2.356, "Si152": 2.359, "Si160": 2.435, "Si190": 2.626}, "bond_angles_degrees": [100.6, 101.7, 106.8, 107.4, 107.4, 131.1], "iao_charge": -0.09, "iao_charge_in_the_clean_stack": 0.0}, {"atom": "Si173", "bonds_angstrom": {"Si162": 2.356, "Si166": 2.356, "Si183": 2.424}, "bond_angles_degrees": [99.8, 100.6, 107.7], "iao_charge": -0.11, "iao_charge_in_the_clean_stack": 0.0}], "distances_across_the_defect_angstrom": {"Si190–Si170": 2.63, "Si190–Si165": 2.64, "Si190–Si185": 2.66, "Si185–Si165": 3.54, "Si165–Si170": 3.55, "Si185–Si170": 3.55}, "new_bonds_angstrom": {"Si165–Si190": 2.64, "Si170–Si190": 2.63}, "broken_bonds_angstrom": {"Si173–Si190": 2.66}, "largest_move_of_a_host_atom_angstrom": {"within 5 Å": 1.17, "beyond": 0.25}, "localised_orbitals": [{"eV": -0.3, "spin": "both", "filling": 1.0, "share_on_the_near_atoms": 0.53, "largest_shares": {"Si170": 0.11, "Si196": 0.11, "Si165": 0.06, "Si192": 0.06}}, {"eV": -0.26, "spin": "both", "filling": 1.0, "share_on_the_near_atoms": 0.53, "largest_shares": {"Si173": 0.11, "Si185": 0.11, "Si165": 0.07, "Si192": 0.07}}], "included_correction_for_periodic_images_eV": 0.15, "near_atoms_angstrom": {"Si190": [0.92, 0.31, 0.68], "Si170": [0.77, -1.61, -1.1], "Si165": [-0.38, 1.75, -1.11], "Si185": [-1.53, -0.5, 1.37], "Si196": [1.07, 2.23, 2.46], "Si192": [2.21, -1.14, 2.47], "Si173": [3.36, 1.11, -0.01], "Si160": [-1.07, -2.32, -2.54], "Si155": [-2.26, 1.23, -2.55], "Si175": [-3.47, -1.15, 0.08], "Si200": [-1.24, -2.41, 2.72], "Si156": [1.23, 2.47, -2.68], "Si152": [2.48, -1.22, -2.67], "Si172": [1.26, -3.64, -0.01], "Si171": [-1.23, 3.65, -0.01], "Si195": [-2.47, 1.19, 2.71], "Si150": [1.87, 0.63, -4.01], "Si166": [3.08, 3.03, -1.35], "Si162": [4.31, -0.58, -1.35], "Si183": [5.31, 1.76, 1.28]}}, "change of HSE06's formation energy in a cell of twice the area, eV": 0.03}], "charges_tried_and_not_held": {"r²SCAN": {"+2": "a hole lay in the stack's own filled states, wholly or in part", "+1": "a hole lay in the stack's own filled states, wholly or in part", "−3": "an electron lay in the stack's own empty states, wholly or in part", "−4": "an electron lay in the stack's own empty states, wholly or in part"}}, "agreement_of_the_functionals": {"formation_energies_of_one_sign": "3 of 3"}, "run_times": ["r²SCAN relaxation in our DFT code, 43 runs (239 to 240 atoms): 79 to 1,002 s each on 16 vCPUs (AMD EPYC, AMD EPYC 9755, Intel Xeon, Intel Xeon 6975P-C).", "search of the defect's forms with the learned potential PET-MAD, 2 runs (239 atoms): 223 to 373 s each on 16 vCPUs (AMD EPYC).", "r²SCAN single point with a search for lower states in our DFT code, 4 runs (239 to 240 atoms): 116 to 380 s each on 32 vCPUs (AMD EPYC, Intel Xeon).", "r²SCAN rough single points on the proposed forms in our DFT code, 8 runs (239 atoms): 136 to 330 s each on 16 vCPUs (AMD EPYC, AMD EPYC 9755, Intel Xeon).", "r²SCAN relaxation in our DFT code, 29 runs (239 atoms): 235 to 2,252 s each on 32 vCPUs (AMD EPYC, AMD EPYC 9755, Intel Xeon).", "relaxations with a learned potential, and not DFT, 6 runs (239 atoms): 5 to 12 s each on one shared H100.", "r²SCAN relaxation in our DFT code (239 atoms): 13 s on one H100.", "HSE06 relaxation in our DFT code (240 atoms): 18 s on one H200.", "HSE06 single point with a search for lower states in our DFT code (240 atoms): 51 s on one H200.", "HSE06 relaxation in our DFT code, 11 runs (239 to 480 atoms): 19 to 141 s each on one H100.", "HSE06 single point with a search for lower states in our DFT code, 7 runs (239 atoms): 53 to 211 s each on one H100.", "HISS single point with a search for lower states in our DFT code, 3 runs (239 atoms): 67 to 75 s each on one H100.", "HISS single point with a search for lower states in our DFT code (240 atoms): 83 s on one H200.", "TASK single point with a search for lower states in our DFT code, 3 runs (239 atoms): 14 to 19 s each on one H100.", "TASK single point with a search for lower states in our DFT code (240 atoms): 118 s on 32 vCPUs (AMD EPYC)."]}